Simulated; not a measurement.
{"formula": "HgSO4", "space_group": "Pmn2_1", "property": "Bader charges", "method": {"name": "r²SCAN, with Bader's analysis of the density", "program": "our DFT code", "known_error": "In our tests on over 100 crystals, our DFT code's and VASP's mean charges of an element differed by 0.01 e in the median, and by about 0.3 e at most, in perchlorates, where our DFT code's match a calculation with all the electrons."}, "notes": ["A Bader charge is not an oxidation state: in a salt it's usually smaller, and in an alloy it also counts how the atoms share the space.", "Our own script averages the atoms' charges, and gives any maximum of the density on a bond between two like atoms of a non-metal or metalloid to those atoms.", "The values leave out spin–orbit coupling.", "The remaining notes are on the crystal's structure and ground state.", "The gap in r²SCAN is typically 20 to 30% too narrow, by our tests."], "values": {"mean_charges_e": {"Hg": 1.3, "S": 4.05, "O": -1.34}, "mean_basin_volumes_Å3": {"Hg": 17.9, "S": 3.5, "O": 13.9}}, "structure": {"cell": {"a": 6.627, "b": 4.797, "c": 4.849}, "sites": [["Hg", "2a", 0, 0.1758, 0], ["S", "2a", 0, 0.6768, 0.4889], ["O", "2a", 0, 0.3734, 0.4345], ["O", "2a", 0, 0.7145, 0.7909], ["O", "4b", 0.1775, 0.8139, 0.3566]], "relaxed_in": "r²SCAN", "starting_structure": "a measured one from the Crystallography Open Database"}, "ground_state": {"method": "r²SCAN", "program": "our DFT code", "energy_above_hull_meV_per_atom": 0, "magnetic_order": "none"}, "run_times": {"this_property": ["Our DFT code, r²SCAN single point with Bader charges (12 atoms, 240 k-points): 27 s on 4 vCPUs (AMD EPYC)."]}}